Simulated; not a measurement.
{"formula": "SrYInCl6", "space_group": "P-31c", "property": "relaxed structure and formation energy", "method": {"name": "r²SCAN+rVV10", "program": "dft"}, "notes": ["A learned potential took the relaxation's first steps, and DFT finished it. No distortion of lower symmetry was looked for, except any that an order of spins or orbitals brings, so the crystal may be unstable against one.", "The hull is built from a list of measured and predicted phases of these elements, in the same method. Most of those were relaxed by a learned potential and then loosely by DFT, which in a few left the potential's cell as it was.", "In our tests the cohesive energies of 22 transition metals missed by 0.4 eV per atom on average, and a compound carries its elements' errors in proportion.", "Through its 6 Cl, Sr shares edges with 3 Y, and corners with 6 In. Through its 6 Cl, Y shares edges with 3 Sr, and corners with 6 In. Through its 6 Cl, In shares corners with 6 Sr and 6 Y.", "Our list of phases has no other structure of this formula, so none was compared.", "The gap of a halide in r²SCAN+rVV10 is typically 25 to 35% too narrow, by our tests."], "structure": {"cell": {"a": 7.307, "c": 12.51}, "sites": [["Sr", "2c", "1/3", "2/3", 0.25], ["Y", "2d", "2/3", "1/3", 0.25], ["In", "2b", 0, 0, 0], ["Cl", "12i", 0.0251, 0.3811, 0.6298]], "relaxed_in": "r²SCAN+rVV10", "before_relaxation": {"source": "a calculated one from the Alexandria database", "space_group": "P-31c", "cell": {"a": 7.366, "c": 13.368}, "sites": [["Sr", "2c", "1/3", "2/3", 0.25], ["Y", "2d", "2/3", "1/3", 0.25], ["In", "2b", 0, 0, 0], ["Cl", "12i", 0.0256, 0.3796, 0.6369]]}}, "values": {"formation_energy_eV_per_atom": -2.353, "energy_above_hull_meV_per_atom": 60, "cohesive_energy_eV_per_atom": 4.22, "band_gap_eV": 3.75, "gap_is_direct": false, "least_direct_gap_eV": 3.87, "density_g_per_cm3": 2.89, "volume_Å3_per_atom": 32.14, "magnetic_order": "none", "dimensions_of_bonding": 3, "is_polar": false, "nearest_neighbours_Å": {"Y–Cl": 2.64, "Sr–Cl": 2.89, "In–Cl": 3.15}, "neighbours": {"Sr": "6 Cl at 2.89 Å [SrCl₆ octahedron, angles 76 to 95°]", "Y": "6 Cl at 2.64 Å [YCl₆ octahedron, angles 85 to 94°]", "In": "6 Cl at 3.15 Å [InCl₆ octahedron, angles 84 to 96°]", "Cl": "1 Y at 2.64 Å, 1 Sr at 2.89 Å and 1 In at 3.15 Å"}, "lowest_mixture_of_other_formulas": [{"formula": "Y2InCl7", "space_group": "Pnma", "share_of_atoms": 0.37, "formation_energy_eV_per_atom": -2.375, "structure_is_from": "the Materials Project"}, {"formula": "SrCl2", "space_group": "Pnma", "share_of_atoms": 0.333, "formation_energy_eV_per_atom": -2.932, "structure_is_by_analogy": true}, {"formula": "YIn2Cl5", "space_group": "Pnma", "share_of_atoms": 0.296, "formation_energy_eV_per_atom": -1.876, "structure_is_by_analogy": true}], "energy_above_that_mixture_meV_per_atom": 60}, "notes_on_the_results": {"notes": ["The formation energy is relative to fcc Sr (ferromagnetic in r²SCAN+rVV10, unlike the real metal; the moments lower that metal by about 8 meV per Sr atom), hcp Y (ferromagnetic in r²SCAN+rVV10, unlike the real metal; the moments lower that metal by about 40 meV per Y atom), fcc In and Cl₂ molecules.", "The SrCl₂ in the mixture lies 9 meV per atom below a measured form, which is in space group Fm-3m (COD 1541509).", "No moments survive from a start with parallel spins.", "The band gap is indirect, from Γ to M. The least direct gap lies at Γ."], "on_the_method": {"known_error": "On compounds with a large volume per atom in our tests, it missed measured formation enthalpies by 0.06 eV per atom and volumes by 1.7% on average. Its competing phases and elements may have used any of our builds. Put on one zero, their energies agreed within 0.13 meV per atom in nine of ten, but about one magnetic run in fifty ended in another state."}}, "run_times": {"relaxation_and_ground_state": ["The learned potential PET-MAD, first guess at the structure, which DFT may not use (18 atoms): 10 s on 4 vCPUs (AMD EPYC).", "r²SCAN+rVV10 single point (18 atoms, 32 k-points, spin-polarised): 17 s on 16 vCPUs (Intel Xeon).", "r²SCAN+rVV10 relaxation, 3 runs (18 atoms): from 6 s (75 k-points, 2 steps) to 10 s (32 k-points, 2 steps) on 16 vCPUs (AMD EPYC), summing to 26 s.", "r²SCAN+rVV10 single point with band energies, 2 runs (18 atoms, 32 k-points): 16 s (bands at 9 k-points) and 26 s (bands at 25 k-points) on 16 vCPUs.", "Together these used 23 vCPU-minutes."]}}